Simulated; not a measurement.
{"formula": "ScRhCl6", "space_group": "C2", "property": "orbital make-up of the electronic states", "method": {"name": "r²SCAN+rVV10, with Löwdin's projections of the states", "program": "our DFT code", "known_error": "In our tests on 61 crystals, our DFT code and VASP agreed within 0.05 eV on a centre and 1 point on a share nine times in ten, but another choice of orbitals often changes a share by 10 to 60% of itself, and typically moves a centre by 0.1 eV, or by 0.3 for an early metal's d and 0.7 for a metal's p."}, "notes": ["Our DFT code projects the states on free atoms' orbitals, made orthogonal by Löwdin's method, and our own script averages over energy, so counts and shares are approximate.", "A shell's centre is the mean energy of the middle 80% of its filled states, over all its element's atoms, and its marks are the means around their 10% and 90% points. Its count includes its share of the bonds, so a formally empty shell has one too.", "Energies are from the valence-band top, and states are counted down to −12 eV, or −17 for Sc 3d and Cl 3p. A shell may have gaps between its marks, so its centre is a mean and needn't be a level. Weight in a distant band can pull a mark far out, and the centre too.", "The shares of the highest filled and the lowest empty state are means over any states that are degenerate with them. Those within 0.3 eV can differ, since a flatter band nearby can outweigh that state.", "The rest of the states lies in shells that aren't named, such as most elements' outer s, or in no orbital, as between the atoms. Most metals' empty p shells aren't projected on, so their neighbours' counts and shares take in part of that weight.", "The d shell of Sc is wide enough to take in part of the neighbours' states, so its weight in the filled states can be too high.", "The remaining notes are on the crystal's structure and ground state.", "In our tests on compounds of Rh, Ir, Pd, Pt or Au with oxygen or a halogen, the gap in r²SCAN+rVV10 was typically 30 to 50% narrower than HSE06's, which may itself be too wide."], "values": {"filled_shells": {"Sc 3d": {"electrons_per_atom": 1.5, "centre_eV": null, "lower_mark_eV": null, "upper_mark_eV": -1.4}, "Rh 4d": {"electrons_per_atom": 7.6, "centre_eV": -2.09, "lower_mark_eV": -4.5, "upper_mark_eV": -0.2}, "Cl 3p": {"electrons_per_atom": 5.3, "centre_eV": -2.67, "lower_mark_eV": -4.4, "upper_mark_eV": -1.0}}, "shares_within_0.3_eV_of_the_valence_band_top_percent": {"Rh 4d": 56, "Cl 3p": 42, "Sc 3d": 1, "the rest": 1}, "shares_within_0.3_eV_of_the_conduction_band_bottom_percent": {"Rh 4d": 49, "Cl 3p": 41, "Sc 3d": 5, "the rest": 5}, "shares_of_the_highest_filled_state_percent": {"Rh 4d": 53, "Cl 3p": 45, "Sc 3d": 1}, "shares_of_the_lowest_empty_state_percent": {"Rh 4d": 52, "Cl 3p": 40, "Sc 3d": 3, "the rest": 5}}, "structure": {"cell": {"a": 6.094, "b": 10.53, "c": 6.165, "beta": 108.77}, "sites": [["Sc", "2a", 0, 0, 0], ["Rh", "2a", 0, 0.333, 0], ["Cl", "4c", 0.2278, 0.1749, 0.239], ["Cl", "4c", 0.2372, 0.336, 0.7651], ["Cl", "4c", 0.238, 0.4883, 0.2368]], "relaxed_in": "r²SCAN+rVV10", "starting_structure": "a calculated one from the Open Quantum Materials Database"}, "ground_state": {"method": "r²SCAN+rVV10", "program": "our DFT code", "energy_above_hull_meV_per_atom": 17, "magnetic_order": "none"}, "notes_on_the_results": {"notes": ["Part of Sc 3d lies far down, among the s bands, which pull its lower mark down to −12.0 eV, and can pull its centre too, which comes out at −3.59 eV, so neither is given as a value."]}, "run_times": {"this_property": ["Our DFT code, r²SCAN+rVV10 single point with density of states (8 atoms, 5×5×5 k-mesh, 1,210-point k-mesh for the density of states): 51 s on 16 vCPUs (Intel Xeon)."]}}